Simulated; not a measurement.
{"formula": "LuV2O6", "space_group": "P-1", "property": "surface energy and band edges", "of": {"face": "(0 1 1)", "termination": "half a plane of O, with 2 O at 0.25 Å, V at 1.01 Å, Lu at 1.18 Å, V at 1.38 Å, O at 2.08 Å, O at 2.25 Å, O at 2.34 Å, O at 2.51 Å, O at 2.60 Å, O at 2.77 Å, V at 3.47 Å, Lu at 3.67 Å, V at 3.84 Å, 2 O at 4.60 Å, 2 O at 4.89 Å and 2 O at 5.18 Å beneath it as cut"}, "method": {"name": "r²SCAN+U (U = 1 eV on V) on a slab", "program": "dft"}, "notes": ["The cut leaves half of one plane on each side, and a face that ends in a whole plane can have very different values.", "The cut breaks 14.1 Lu–O (2.21 to 2.44 Å) and 4.7 V–O (1.98 Å) bonds per nm², for the two new faces together.", "In the slab, the orbitals that have a U started from the crystal's own filling. The free atoms were slightly shaken. The outer ions' other fillings weren't searched, and one may lie lower.", "The slab is bare and stoichiometric. A learned potential (PET-OMat) chose its cut and starting positions, from which r²SCAN+U relaxed it.", "The remaining notes are on the crystal's structure and ground state.", "r²SCAN+U can choose the wrong magnetic order, or give one to a crystal that really has none.", "A U can give moments to a compound with one d electron that really has none, as it does the metal SrVO₃, and VO₂, whose ions really pair.", "With a U, an order of the d orbitals can distort a crystal far more than it really does."], "caution": "Some of these results are doubtful; see the notes after them.", "values": {"surface_energy_J_per_m2": null, "ionisation_energy_eV": null, "electron_affinity_eV": null}, "structure": {"cell": {"a": 5.083, "b": 6.584, "c": 7.247, "alpha": 74.67, "beta": 69.52, "gamma": 69.78}, "sites": [["Lu", "2i", 0.0266, 0.0337, 0.2197], ["V", "2i", 0.2476, 0.3572, 0.3547], ["V", "2i", 0.2823, 0.3794, 0.8333], ["O", "2i", 0.1415, 0.3836, 0.1238], ["O", "2i", 0.1774, 0.4487, 0.5865], ["O", "2i", 0.188, 0.1199, 0.8971], ["O", "2i", 0.1988, 0.1053, 0.4491], ["O", "2i", 0.3478, 0.7061, 0.2243], ["O", "2i", 0.381, 0.6923, 0.7439]], "relaxed_in": "r²SCAN+U (U = 1 eV on V)", "starting_structure": "a calculated one from the Alexandria database", "slab": {"atoms": 72, "thickness_A": 19.7, "surface_cell": {"a": 5.08, "b": 8.4, "gamma": 88.2}}}, "ground_state": {"method": "r²SCAN+U", "program": "dft", "energy_above_hull_meV_per_atom": 65, "magnetic_order": "antiferromagnetic", "kind_of_order_is_decided_in_this_method": false}, "notes_on_the_results": {"notes": ["The slab, or the cell that it's set against, may not have kept the crystal's state of spins and orbitals. So its figures are unreliable, and none is given as a value.", "The remaining notes are on the crystal's structure and ground state.", "The crystal's relaxation began in space group C2/m with 9 atoms in the primitive cell, and didn't keep that symmetry.", "Against the structure on which the magnetic orders were first compared, the lowest one's relaxation strains the crystal by up to 1.5% and shifts atoms by up to 0.30 Å."], "on_the_method": {"known_error": "None applies, since it gives no value."}}, "run_times": {"this_property": ["The learned potential PET-OMat, first guess at the structure, which DFT may not use (36 atoms): 12 s on 4 vCPUs (AMD EPYC).", "The learned potential PET-OMat, screening and relaxations of candidate slabs, 6 runs: from 11 s (at most 96 atoms) to 13 min (at most 200 atoms, 9 faces) on 16 vCPUs (AMD EPYC), summing to 27 min.", "r²SCAN+U relaxation in a fixed cell, 12 runs (spin-polarised): from 86 s (36 atoms, 36 k-points, 7 steps) to 8.9 min (180 atoms, 4 k-points, cell with vacuum, 8 steps) on 16 vCPUs, summing to 48 min.", "r²SCAN+U single point, 16 runs (spin-polarised): from 25 s (36 atoms, 36 k-points) to 5.2 min (180 atoms, 6 k-points, cell with vacuum) on 16 vCPUs (AMD EPYC), summing to 25 min.", "r²SCAN+U single point with band energies, 5 runs (spin-polarised): from 20 s (36 atoms, 20 k-points, bands at 1 k-point) to 14 min (180 atoms, 6 k-points, bands at 17 k-points, cell with vacuum) on 16 vCPUs (AMD EPYC), summing to 32 min.", "HSE06 single point with band energies (36 atoms, 20 k-points, bands at 4 k-points, spin-polarised): 1.8 min on 32 vCPUs (AMD EPYC).", "HSE06 single point, unfinished, 2 runs (72 atoms, spin-polarised, cell with vacuum): 10 h (6 k-points) and 10 h (3 k-points) on 16 vCPUs (AMD EPYC).", "HSE06 single point, 2 runs (spin-polarised, cell with vacuum): 54 min (72 atoms, 3 k-points) and 3.5 h (108 atoms, 4 k-points) on 32 vCPUs.", "Together these used 496 vCPU-hours.", "These runs were for 5 cuts of its faces together."]}}